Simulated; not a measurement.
{"formula": "CdS", "space_group": "R3m", "property": "Seebeck coefficient against doping and temperature", "of": {"carriers": "electrons"}, "method": {"name": "Boltzmann equation at a constant relaxation time, on HSE06's bands with spin–orbit coupling, as our own script fitted them to its levels and r²SCAN's", "program": "The DFT code and BoltzTraP2 26.3.1", "known_error": "In our only tests with gaps over 1 eV in r²SCAN, on three oxides and TiCoSb, whose gaps reach 2.2 eV, it fell short of all 14 measured coefficients, typically by a third. Our checks add no k-points between the lines that a note describes, so a value can occasionally be off by several times what they show, above all where many bands cross near an edge, as in a supercell."}, "notes": ["Each mass is that of one parabolic band with as many electrons and the same conductivity or Seebeck coefficient.", "The values without an axis are for grains of all orientations side by side.", "While one sign of carrier conducts, the coefficient depends on how the relaxation time changes with energy, and not on its length. The second set of values has scattering in proportion to the density of states, which in doped crystals missed measurements by more, nearly always falling short, and sometimes had the wrong sign.", "The highest power factor is sought among the dopings of 10¹⁷ to 10²¹ per cm³ that give the coefficient the carriers' own sign, and leave the Fermi level within 0.5 eV of the gap.", "Doping only moves the Fermi level in the static crystal's bands, which is crude at 10²¹ per cm³. Phonon drag and polarons are left out, and whether the crystal can be so doped or so heated isn't calculated.", "The remaining notes are on the crystal's structure and ground state.", "The gap in r²SCAN+rVV10 is typically 20 to 30% too narrow, by our tests."], "caution": "Some of these results are doubtful; see the notes after them.", "values": {"net_doping_per_cm3": [1e+18, 1e+19, 1e+20, 1e+21], "seebeck_coefficient_microvolt_per_K": {"300 K": [-271, -105, -28, null], "600 K": [-361, -176, -55, null], "900 K": [-416, -226, -81, null]}, "seebeck_coefficient_with_scattering_by_density_of_states_microvolt_per_K": {"300 K": [-225, -70, -11, null], "600 K": [-309, -129, -23, null], "900 K": [-360, -172, -38, null]}, "seebeck_coefficient_by_axis_microvolt_per_K": {"a": {"300 K": [-271, -105, -28, null], "600 K": [-361, -176, -55, null], "900 K": [-416, -226, -81, null]}, "c": {"300 K": [-271, -105, -28, null], "600 K": [-361, -176, -55, null], "900 K": [-416, -226, -81, null]}}, "conductivity_over_relaxation_time_1e18_per_ohm_m_s": {"300 K": [0.16, 1.5, 12, null], "600 K": [0.15, 1.4, 12, null], "900 K": [0.14, 1.4, 11, null]}, "conductivity_over_relaxation_time_by_axis_1e18_per_ohm_m_s": {"a": {"300 K": [0.15, 1.5, 12, null], "600 K": [0.14, 1.4, 11, null], "900 K": [0.14, 1.3, 11, null]}, "c": {"300 K": [0.16, 1.5, 12, null], "600 K": [0.15, 1.5, 12, null], "900 K": [0.14, 1.4, 12, null]}}, "fermi_level_above_the_conduction_band_bottom_eV": {"300 K": [-0.01, 0.09, 0.38, null], "600 K": [-0.08, 0.06, 0.38, null], "900 K": [-0.18, 0.02, 0.36, null]}, "conductivity_mass_in_electron_masses": {"300 K": [0.18, 0.19, 0.24, null], "600 K": [0.19, 0.2, 0.24, null], "900 K": [0.2, 0.21, 0.25, null]}, "seebeck_mass_in_electron_masses": {"300 K": [0.17, 0.18, 0.2, null], "600 K": [0.18, 0.18, 0.2, null], "900 K": [0.18, 0.18, 0.2, null]}, "highest_power_factor_over_relaxation_time_1e10_W_per_m_K2_s": {"300 K": 1.7, "600 K": 4.6, "900 K": 8.3}, "doping_at_that_power_factor_per_cm3": {"300 K": 6e+18, "600 K": 2e+19, "900 K": 4e+19}, "seebeck_coefficient_at_that_power_factor_microvolt_per_K": {"300 K": -135, "600 K": -134, "900 K": -136}, "gap_of_these_bands_eV": 2.18}, "structure": {"cell": {"a": 4.141, "c": 30.343}, "sites": [["Cd", "3a", 0, 0, 0], ["Cd", "3a", 0, 0, 0.2221], ["Cd", "3a", 0, 0, 0.4444], ["S", "3a", 0, 0, 0.0836], ["S", "3a", 0, 0, 0.3057], ["S", "3a", 0, 0, 0.528]], "relaxed_in": "r²SCAN+rVV10", "starting_structure": "a calculated one from the Alexandria database"}, "ground_state": {"method": "r²SCAN+rVV10", "program": "dft", "energy_above_hull_meV_per_atom": 0, "magnetic_order": "none"}, "notes_on_the_results": {"notes": ["The bands are r²SCAN's, corrected by a fit to HSE06's own levels at 39 k-points. Near the edges the fit misses a point that is left out of it by about 3 meV, on average.", "The bands have a gap of 2.18 eV, against a gap of 1.62 eV in r²SCAN with spin–orbit coupling.", "Within 0.3 eV of their bottom, the conduction bands have minima at Γ (one valley).", "The sums count the calculated bands' states within 1.2 eV of the band edges, with BoltzTraP2's limit on the Fermi function's argument (fd._FD_XMAX) set to 60. For the second set, our script finds the mean squared velocity at each energy in bins of 0.005 meV, on up to eight randomly shifted k-meshes.", "BoltzTraP2 interpolated the bands from 408 k-points that symmetry leaves distinct, and misses further points near the edges by about 1 meV. The crystal's lattice planes lie up to 10.1 Å apart, so each k-point near a band edge was put on a line of 16 across the zone, at right angles to those planes. As a check, the sums were repeated with lines of half as many, and with a Fourier series that is smoother from one line to the next, each time with other random shifts. That changes the given tables of Seebeck coefficients and conductivities by 2% or less, with a coefficient's size taken as at least 86 μV/K and at most 500.", "A null Seebeck coefficient at one doping is where the Fermi level would lie over 0.5 eV beyond the gap, which wasn't calculated."]}, "run_times": {"this_property": ["r²SCAN single point, 2 runs (6 atoms): 6 s (100 k-points) and 11 s (338 k-points) on 4 vCPUs (AMD EPYC).", "r²SCAN single point with band energies, 2 runs (6 atoms, 100 k-points): 7 s (bands at 3 k-points) and 9 s (bands at 59 k-points) on 4 vCPUs (AMD EPYC).", "r²SCAN+SOC single point with band energies, 2 runs (6 atoms, 100 k-points): 13 s (bands at 42 k-points) and 13 s (bands at 52 k-points) on 16 vCPUs (AMD EPYC).", "r²SCAN+SOC single point with band energies, 2 runs (6 atoms, 100 k-points): 13 s (bands at 8 k-points) and 15 s (bands at 12 k-points) on 4 vCPUs (AMD EPYC).", "Gaussian-process model of a hybrid's correction to the bands, 3 runs: 1 to 2 s each on 4 vCPUs (AMD EPYC), summing to 5 s.", "HSE06+SOC single point with band energies, 2 runs (6 atoms, 49 k-points, light settings): 2.0 min (bands at 13 k-points) and 2.3 min (bands at 18 k-points) on 16 vCPUs (AMD EPYC).", "r²SCAN+SOC single point with band energies, 2 runs (6 atoms, 100 k-points, bands at 164 k-points): 50 s each on 16 vCPUs (Intel Xeon).", "BoltzTraP2, band interpolation and Boltzmann transport, 3 runs (6 atoms, 16 bands): from 35 s (216 irreducible k-points) to 38 s (408 irreducible k-points) on 4 vCPUs (AMD EPYC), summing to 1.8 min.", "BoltzTraP2, band interpolation and search for valleys (6 atoms, 16 bands, 86 irreducible k-points): 8 s on 4 vCPUs (AMD EPYC).", "Together these used 1.9 vCPU-hours."]}}